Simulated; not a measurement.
{"formula": "Rb2NpRu3O12", "space_group": "P2", "property": "relaxed structure and formation energy", "method": {"name": "r²SCAN", "program": "dft", "known_error": "On compounds of Pa to Cm in our tests, with or without rVV10, it missed over 50 measured formation enthalpies by 0.07 to 0.08 eV per atom and 147 volumes by 2.2% on average."}, "notes": ["A learned potential took the relaxation's first steps, and DFT finished it. No distortion of lower symmetry was looked for, except any that an order of spins or orbitals brings, so the crystal may be unstable against one.", "The values with spin–orbit coupling rest on a further run, with no atom moved and the spins started along c. All the others leave it out. With Pa to Cm we haven't tested the coupling's effect on the formation energy against measurement, and it can differ much between functionals and between programs.", "The hull is built from a list of measured and predicted phases of these elements, in the same method. Most of those were relaxed by a learned potential and then loosely by DFT, which in a few left the potential's cell as it was.", "In our tests the cohesive energies of 22 transition metals missed by 0.4 eV per atom on average, and a compound carries its elements' errors in proportion.", "In our tests the cohesive energies of Th to Cm missed by up to 1 eV per atom.", "A label such as Rb1 counts that element's sites, in the structure's order.", "The formation energy is relative to bcc Rb, α-Np, hcp Ru and O₂ molecules.", "Our list of phases has no other structure of this formula, so none was compared.", "A partly filled 5f shell has several states in r²SCAN, and a calculation can end in one that is up to 0.1 eV per atom above the lowest, with another gap and another ranking of the magnetic orders. An order of the 5f electrons can distort a crystal far more here than it really does: in our tests it strained a cubic one by 3.5%.", "The moments on neptunium are the spins alone, without the orbital moment, which opposes the spin and is usually as large or larger. The real moments on neptunium, and their order, may be quite different, or they may vanish.", "Neptunium has no stable isotope, so this crystal is radioactive.", "Without a U, r²SCAN can turn an insulating oxide or halide with moments into a metal.", "The magnetic orders were compared without spin–orbit coupling, which is strong on Ru, and can change which is lowest.", "r²SCAN can give a metal moments that are too large, or that the real one lacks, and can choose the wrong order."], "caution": "Some of these results are doubtful; see the notes after them.", "values": {"formation_energy_eV_per_atom": -1.669, "energy_above_hull_meV_per_atom": 25, "cohesive_energy_eV_per_atom": 4.94, "band_gap_eV": 0.0, "states_at_fermi_level_per_eV_per_atom": 0.23, "unenhanced_sommerfeld_coefficient_mJ_per_K2_per_mol_of_atoms": 0.54, "density_g_per_cm3": 5.5, "volume_Å3_per_atom": 15.15, "magnetic_order": "ferrimagnetic", "kind_of_order_is_decided_in_this_method": false, "net_moment_μB_per_formula_unit": 0.9, "formation_energy_with_spin_orbit_eV_per_atom": -1.688, "band_gap_with_spin_orbit_eV": 0.0, "states_at_fermi_level_with_spin_orbit_per_eV_per_atom": 0.33, "dimensions_of_bonding": 3, "is_polar": true, "nearest_neighbours_Å": {"Ru–O": 1.85, "Np–O": 2.04, "Rb–O": 3.02}, "neighbours": {"Rb1 and Rb2": "15 O at 3.02 to 3.77 Å [more O from 4.00 Å]", "Np1 and Np2": "6 O at 2.04 to 2.07 Å [NpO₆ octahedron]", "Ru1, Ru2, Ru3 and Ru4": "6 O at 1.85 to 1.97 Å [RuO₆ octahedron, angles 83 to 96°]", "O1": "1 Ru at 1.97 Å, 1 Np at 2.04 Å and 3 Rb (1 at 3.21 and 2 at 3.61 Å)", "O2, O7, O11 and O12": "1 Ru at 1.94 to 1.97 Å, 1 Np at 2.04 to 2.07 Å and 3 Rb at 3.13 to 3.73 Å", "O3, O4, O9 and O10": "2 Ru at 1.85 to 1.93 Å (137 to 147° apart) and 2 Rb at 3.02 to 3.61 Å", "O5 and O8": "2 Ru at 1.86 to 1.91 Å (143 to 144° apart) and 2 Rb (1 at 3.12 to 3.18 and 1 at 3.55 to 3.58 Å)", "O6": "1 Ru at 1.94 Å, 1 Np at 2.07 Å and 2 Rb at 3.20 and 3.44 Å"}, "shortest_distances_of_other_pairs_Å": {"Ru–Ru": 3.55, "Np–Ru": 3.7}, "lowest_mixture_of_other_formulas": [{"formula": "Rb2Ru7O18", "space_group": "P-1", "share_of_atoms": 0.6, "formation_energy_eV_per_atom": -1.219, "structure_is_by_analogy": true}, {"formula": "Rb2Np2O7", "space_group": "Imma", "share_of_atoms": 0.306, "formation_energy_eV_per_atom": -2.879, "structure_is_by_analogy": true}, {"formula": "RbRuO4", "space_group": "I4_1/a", "share_of_atoms": 0.067, "formation_energy_eV_per_atom": -1.221, "structure_is_by_analogy": true}, {"formula": "O2", "space_group": "C2/m", "share_of_atoms": 0.028, "formation_energy_eV_per_atom": -0.028, "structure_is_from": "the Materials Project"}], "energy_above_that_mixture_meV_per_atom": 25}, "structure": {"cell": {"a": 7.417, "b": 7.168, "c": 10.269, "beta": 92.92}, "sites": [["Rb", "2e", 0.2351, 0, 0.3895], ["Rb", "2e", 0.2585, 0.5071, 0.1164], ["Np", "1a", 0, 0.016, 0], ["Np", "1d", 0.5, 0.5148, 0.5], ["Ru", "1b", 0, 0.5162, 0.5], ["Ru", "1c", 0.5, 0.0165, 0], ["Ru", "2e", 0.2484, 0.7643, 0.7492], ["Ru", "2e", 0.2511, 0.2646, 0.7509], ["O", "2e", 0.0563, 0.8119, 0.87], ["O", "2e", 0.0605, 0.2234, 0.8714], ["O", "2e", 0.0682, 0.7178, 0.6171], ["O", "2e", 0.0805, 0.3317, 0.619], ["O", "2e", 0.2348, 0.019, 0.6935], ["O", "2e", 0.2349, 0.5237, 0.4262], ["O", "2e", 0.2644, 0.0214, 0.0746], ["O", "2e", 0.2649, 0.5187, 0.8075], ["O", "2e", 0.4215, 0.8345, 0.8832], ["O", "2e", 0.4298, 0.2144, 0.8837], ["O", "2e", 0.4379, 0.7225, 0.6286], ["O", "2e", 0.4453, 0.3122, 0.6314]], "relaxed_in": "r²SCAN", "before_relaxation": {"source": "a calculated one from the Alexandria database", "space_group": "R-3m", "cell": {"a": 7.229, "c": 18.665}, "sites": [["Rb", "6c", 0, 0, 0.3827], ["Np", "3a", 0, 0, 0], ["Ru", "9d", 0.5, 0, 0.5], ["O", "18h", 0.1265, 0.8735, 0.1796], ["O", "18h", 0.1345, 0.8655, 0.9388]]}}, "notes_on_the_results": {"notes": ["The states at the Fermi level are averaged over about 0.1 eV. Its bands overlap so little that this average may be what gives it most of them, so they and the Sommerfeld coefficient are only rough.", "The crystal's structure is within 0.1 Å of space group C2.", "The crystal's relaxation began in space group R-3m with 18 atoms in the primitive cell, and didn't keep that symmetry.", "Through its 6 O, each Np shares corners with 6 Ru. Through its 6 O, each Ru shares corners with 2 Np and 4 Ru (Ru–O–Ru 137 to 147°). That count leaves out Rb.", "The magnetic order is undecided, since the lowest states are too close to rank with confidence.", "It has no gap, as the valence and conduction bands overlap, by at least 0.09 eV. r²SCAN puts the filled 5f levels of neptunium too high and the empty ones too low, which can close a gap, and then makes its magnetic order unreliable.", "With spin–orbit coupling it has no gap, as the valence and conduction bands, of both spins together, overlap by at least 0.09 eV. Without it there is none, as they overlap by at least 0.09 eV. The two overlaps come from different k-points, so a change in them needn't all be the coupling's."]}, "run_times": {"relaxation_and_ground_state": ["The learned potential PET-OMat, first guess at the structure, which DFT may not use (18 atoms): 9 s on 4 vCPUs (Intel Xeon).", "r²SCAN single point, 6 runs (18 atoms): from 25 s (100 k-points, light settings) to 3.3 min (50 k-points, spin-polarised) on 4 vCPUs (Intel Xeon), summing to 8.5 min.", "r²SCAN single point, 30 runs (spin-polarised): from 16 s (18 atoms, 128 k-points, light settings) to 20 min (36 atoms, 216 k-points) on 16 vCPUs (Intel Xeon), summing to 83 min.", "r²SCAN relaxation, 9 runs: from 35 s (18 atoms, 162 k-points, 5 steps) to 31 min (36 atoms, 72 k-points, spin-polarised, 11 steps) on 16 vCPUs (Intel Xeon), summing to 90 min.", "r²SCAN single point with band energies, 6 runs (36 atoms, 216 k-points, spin-polarised): from 12 min (bands at 10 k-points) to 19 min (bands at 149 k-points) on 16 vCPUs (Intel Xeon), summing to 89 min.", "r²SCAN single point with density of states (36 atoms, 32 k-points, 256-point k-mesh for the density of states, spin-polarised): 3.5 min on 16 vCPUs (Intel Xeon).", "r²SCAN+SOC single point with density of states (36 atoms, 32 k-points, 256-point k-mesh for the density of states): 24 min on 16 vCPUs (AMD EPYC).", "r²SCAN+SOC single point with band energies (36 atoms, 32 k-points, bands at 19 k-points): 29 min on 16 vCPUs (Intel Xeon).", "Together these used 86 vCPU-hours."]}}